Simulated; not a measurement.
{"material": "amorphous Hf₀.₇Ta₀.₃O₂.₁₅ on GaN", "family": "amorphous insulators on GaN and silicon carbide", "design": {"channel": "GaN", "host": "Hf", "guest": "Ta", "share": 0.3, "nitrogen": 0}, "what": "one cell of amorphous Hf₀.₇Ta₀.₃O₂.₁₅", "formula": "Hf23Ta10O71", "method": "Quenched from the melt with the learned potential PET-MAD, which also gave the vibrations, and relaxed with its cell in r²SCAN (our DFT code). The gap with vibrations is from one snapshot, so its difference from the gap at rest is noisy. A gap is at Γ. It passes over one filled level for every 20 anions, and up to as many empty ones that are spread over fewer than ten atoms. The optical permittivity is from r²SCAN in VASP.", "check_against_measurements": {"summary": "Barriers for holes were compared with 18 photoemission values from three groups, mostly of simple oxides on GaN. A change of insulator within one group's values was 0.63 eV off, against 1.03 eV for predicting no change, but among the metal oxides alone it was hardly better than predicting no change. Barriers for electrons failed the same check (1.6 eV off, no better than no change), and oxynitrides, the interface's own dipole and the other properties are unchecked.", "properties": {"barrier for holes": {"bar": "missed, with an error in a change of 0.63 eV, where 0.5 was allowed and predicting no change gives 1.03", "least_change_taken_as_resolved": "0.65 eV"}}, "failed": {"barrier for electrons": "an error in a change of 1.63 eV, against a bar of 0.50 and 1.60 for predicting no change"}}, "known_limit": "Against 12 measured cases on GaN and SiC, ten of this method's conduction edges were within about 0.8 eV, as often high as low. MgO's was about 3 eV too low, and that of an oxide of Al and Ti 1.5 eV too high. So a change in the barrier for electrons between insulators was no better than predicting none.", "caveats": ["By our own rule, a cell is partly crystallised if its cations' strongest Bragg peak is over half a perfect crystal's. Glassy ones have 0.15 to 0.4 of it, and some lie between.", "The hybrid's gaps of these glasses can miss those of real films by about 2 eV either way. Silica's is 9.9 eV against a measured 8.9 (Afanas'ev and Stesmans, 2000), and MgO's barriers on GaN are 2.3 eV for holes and 0.1 for electrons, against a measured 1.2 and 2.8 (Supardan and colleagues, 2019)."], "quench_ps": 13.8, "partly_crystallised": false, "density_g_cm3": 7.931, "optical_permittivity_zz": 3.985, "gap_ev": {"r2scan": 4.508, "hse06": 5.483, "dielectric_dependent_pbe0": 6.261, "dielectric_dependent_pbe0_with_vibrations": 6.119}, "cations": {"Hf": {"anions_around": 6.217, "median_bond_angstrom": 2.104}, "Ta": {"anions_around": 5.3, "median_bond_angstrom": 1.938}}, "largest_force_left_ev_angstrom": 0.052, "structure_from_learned_potential": {"lattice_angstrom": [[11.416, 0.0, 0.0], [0.0, 11.416, 0.0], [0.0, 0.0, 11.416]], "sites_fractional": [["Hf", 0.1757, 0.9081, 0.2965], ["O", 0.8128, 0.3201, 0.8515], ["O", 0.976, 0.5755, 0.4059], ["Hf", 0.7634, 0.1479, 0.912], ["O", 0.6764, 0.297, 0.0533], ["O", 0.9201, 0.4042, 0.0894], ["O", 0.4467, 0.1241, 0.5224], ["O", 0.9337, 0.1667, 0.9947], ["O", 0.2301, 0.2194, 0.6063], ["O", 0.8067, 0.1016, 0.239], ["O", 0.2069, 0.939, 0.1068], ["O", 0.3129, 0.3276, 0.8031], ["O", 0.4834, 0.4135, 0.976], ["O", 0.5992, 0.2028, 0.8551], ["Ta", 0.9124, 0.3502, 0.6862], ["Hf", 0.0526, 0.033, 0.0414], ["O", 0.2227, 0.5288, 0.9128], ["O", 0.3442, 0.0836, 0.8061], ["Hf", 0.3408, 0.9807, 0.536], ["Hf", 0.2751, 0.4623, 0.2832], ["O", 0.8062, 0.4717, 0.6385], ["Hf", 0.087, 0.8308, 0.5903], ["Hf", 0.9898, 0.4508, 0.2633], ["O", 0.8138, 0.8609, 0.2968], ["O", 0.62, 0.9463, 0.2793], ["O", 0.1289, 0.4161, 0.3699], ["O", 0.5877, 0.4091, 0.2279], ["Ta", 0.5804, 0.5587, 0.3066], ["O", 0.451, 0.9729, 0.1042], ["O", 0.792, 0.7032, 0.4474], ["O", 0.2877, 0.032, 0.3625], ["O", 0.4834, 0.7209, 0.0675], ["Hf", 0.3825, 0.7238, 0.407], ["Hf", 0.9312, 0.7394, 0.3225], ["O", 0.0754, 0.78, 0.2079], ["Ta", 0.6339, 0.6813, 0.0128], ["O", 0.422, 0.6766, 0.7681], ["O", 0.1376, 0.5064, 0.1599], ["Ta", 0.3628, 0.2639, 0.5231], ["Hf", 0.3048, 0.3856, 0.9642], ["O", 0.2474, 0.8307, 0.4714], ["Hf", 0.4994, 0.2852, 0.1291], ["Hf", 0.2491, 0.9243, 0.7981], ["Ta", 0.351, 0.8333, 0.0768], ["O", 0.6651, 0.0474, 0.0198], ["O", 0.3424, 0.3323, 0.3779], ["Hf", 0.7484, 0.4368, 0.132], ["O", 0.0193, 0.3961, 0.5725], ["O", 0.7023, 0.5222, 0.9777], ["Ta", 0.5354, 0.8105, 0.7385], ["Hf", 0.9888, 0.3294, 0.9401], ["Hf", 0.457, 0.0071, 0.2793], ["Hf", 0.8059, 0.5315, 0.4773], ["O", 0.238, 0.6074, 0.4024], ["O", 0.0273, 0.2447, 0.7729], ["O", 0.7251, 0.7998, 0.0631], ["O", 0.5521, 0.4806, 0.7538], ["O", 0.9976, 0.4647, 0.8126], ["O", 0.2425, 0.7062, 0.0682], ["O", 0.4093, 0.1955, 0.0089], ["O", 0.946, 0.9161, 0.636], ["O", 0.3397, 0.828, 0.2555], ["O", 0.4345, 0.3837, 0.5971], ["O", 0.9504, 0.0915, 0.4759], ["O", 0.6263, 0.7223, 0.8563], ["O", 0.1863, 0.979, 0.6361], ["O", 0.2364, 0.5294, 0.664], ["Ta", 0.0861, 0.6545, 0.0935], ["O", 0.4962, 0.1685, 0.2538], ["O", 0.6366, 0.5078, 0.4495], ["O", 0.3405, 0.3747, 0.1456], ["O", 0.437, 0.6231, 0.5421], ["O", 0.6809, 0.6051, 0.1807], ["O", 0.8084, 0.0564, 0.7757], ["O", 0.1568, 0.7786, 0.761], ["O", 0.3706, 0.8821, 0.9191], ["O", 0.9384, 0.6179, 0.1837], ["O", 0.0389, 0.8471, 0.4138], ["O", 0.4692, 0.897, 0.4415], ["O", 0.8149, 0.4479, 0.3093], ["O", 0.1301, 0.03, 0.8815], ["O", 0.5699, 0.953, 0.8085], ["Hf", 0.7529, 0.9534, 0.1481], ["Hf", 0.1145, 0.601, 0.798], ["O", 0.1555, 0.2757, 0.9654], ["O", 0.3893, 0.8828, 0.676], ["O", 0.0479, 0.655, 0.6155], ["O", 0.4162, 0.575, 0.2877], ["Hf", 0.6682, 0.8484, 0.4293], ["O", 0.0285, 0.6698, 0.9447], ["Hf", 0.622, 0.3848, 0.8755], ["Hf", 0.2036, 0.1981, 0.7856], ["Ta", 0.8483, 0.0485, 0.6133], ["Hf", 0.4869, 0.0633, 0.9246], ["O", 0.5625, 0.7208, 0.3558], ["O", 0.979, 0.2751, 0.2837], ["O", 0.062, 0.0434, 0.2356], ["O", 0.7285, 0.9902, 0.5246], ["Hf", 0.123, 0.5285, 0.5159], ["O", 0.8366, 0.2229, 0.6164], ["O", 0.6191, 0.7968, 0.6031], ["Ta", 0.4122, 0.5399, 0.6776], ["Ta", 0.9434, 0.1255, 0.3179], ["O", 0.9147, 0.9432, 0.0645]]}, "structure_after_r2scan": {"lattice_angstrom": [[11.426, 0.183, 0.106], [0.183, 11.445, 0.291], [0.106, 0.291, 11.299]], "sites_fractional": [["Hf", 0.1732, 0.9005, 0.2887], ["O", 0.8303, 0.315, 0.862], ["O", 0.9776, 0.5804, 0.4065], ["Hf", 0.7873, 0.1388, 0.9322], ["O", 0.6877, 0.2948, 0.0588], ["O", 0.926, 0.4076, 0.0966], ["O", 0.434, 0.1185, 0.5237], ["O", 0.9594, 0.1794, 0.0039], ["O", 0.2298, 0.2519, 0.6104], ["O", 0.8, 0.1008, 0.2273], ["O", 0.2045, 0.931, 0.0988], ["O", 0.3384, 0.3559, 0.7931], ["O", 0.5029, 0.4206, 0.9738], ["O", 0.6211, 0.2099, 0.8554], ["Ta", 0.9087, 0.3417, 0.6936], ["Hf", 0.0478, 0.0253, 0.0345], ["O", 0.2349, 0.5438, 0.9081], ["O", 0.3431, 0.0913, 0.8104], ["Hf", 0.3363, 0.9756, 0.5215], ["Hf", 0.2749, 0.4687, 0.2797], ["O", 0.7895, 0.4622, 0.6685], ["Hf", 0.0872, 0.8353, 0.5863], ["Hf", 0.9907, 0.4485, 0.2731], ["O", 0.8078, 0.8631, 0.3006], ["O", 0.6091, 0.9362, 0.2716], ["O", 0.1327, 0.4149, 0.3785], ["O", 0.5962, 0.3973, 0.2419], ["Ta", 0.5898, 0.545, 0.3236], ["O", 0.44, 0.9666, 0.0796], ["O", 0.7904, 0.6994, 0.4575], ["O", 0.28, 0.0262, 0.346], ["O", 0.4889, 0.7174, 0.0696], ["Hf", 0.3834, 0.7149, 0.4069], ["Hf", 0.9283, 0.7392, 0.3247], ["O", 0.056, 0.7937, 0.1937], ["Ta", 0.6421, 0.6783, 0.0186], ["O", 0.4204, 0.6601, 0.7654], ["O", 0.1335, 0.5007, 0.1605], ["Ta", 0.3645, 0.2677, 0.5168], ["Hf", 0.3236, 0.4022, 0.9638], ["O", 0.2449, 0.8253, 0.4697], ["Hf", 0.5096, 0.2893, 0.1308], ["Hf", 0.2428, 0.9363, 0.7887], ["Ta", 0.3482, 0.8213, 0.0675], ["O", 0.6558, 0.0533, 0.0236], ["O", 0.3392, 0.3238, 0.3646], ["Hf", 0.7534, 0.4311, 0.1395], ["O", 0.9823, 0.4196, 0.561], ["O", 0.7164, 0.521, 0.9812], ["Ta", 0.5198, 0.8001, 0.7465], ["Hf", 0.0024, 0.3458, 0.9461], ["Hf", 0.4459, 0.9964, 0.2573], ["Hf", 0.8158, 0.5267, 0.4989], ["O", 0.2303, 0.6109, 0.3925], ["O", 0.0426, 0.262, 0.7749], ["O", 0.729, 0.7986, 0.0626], ["O", 0.5554, 0.4683, 0.746], ["O", 0.0024, 0.4787, 0.818], ["O", 0.2468, 0.6906, 0.1013], ["O", 0.4191, 0.2119, 0.0043], ["O", 0.9408, 0.9151, 0.6399], ["O", 0.3414, 0.8251, 0.2516], ["O", 0.4435, 0.3851, 0.5759], ["O", 0.9296, 0.0812, 0.468], ["O", 0.6252, 0.713, 0.8579], ["O", 0.1819, 0.9866, 0.6207], ["O", 0.2273, 0.5246, 0.6624], ["Ta", 0.0841, 0.6587, 0.0976], ["O", 0.491, 0.1564, 0.243], ["O", 0.6476, 0.499, 0.4701], ["O", 0.3544, 0.3915, 0.1423], ["O", 0.4239, 0.6147, 0.5464], ["O", 0.6801, 0.596, 0.1846], ["O", 0.8076, 0.0577, 0.7852], ["O", 0.153, 0.7897, 0.7542], ["O", 0.3383, 0.8373, 0.905], ["O", 0.9386, 0.6194, 0.1876], ["O", 0.036, 0.8443, 0.4076], ["O", 0.4662, 0.889, 0.4338], ["O", 0.8166, 0.4524, 0.3217], ["O", 0.1277, 0.0405, 0.8776], ["O", 0.5471, 0.9403, 0.8231], ["Hf", 0.7428, 0.9489, 0.1487], ["Hf", 0.1169, 0.6114, 0.7946], ["O", 0.1754, 0.2986, 0.9569], ["O", 0.3833, 0.8871, 0.6733], ["O", 0.0487, 0.6621, 0.613], ["O", 0.4251, 0.5602, 0.3054], ["Hf", 0.6593, 0.842, 0.4348], ["O", 0.0371, 0.6834, 0.9454], ["Hf", 0.6445, 0.3888, 0.8719], ["Hf", 0.222, 0.2252, 0.791], ["Ta", 0.8367, 0.0418, 0.6172], ["Hf", 0.5031, 0.0833, 0.917], ["O", 0.567, 0.7087, 0.3621], ["O", 0.9752, 0.2721, 0.2899], ["O", 0.0534, 0.037, 0.2266], ["O", 0.7183, 0.9814, 0.5335], ["Hf", 0.1216, 0.5301, 0.5165], ["O", 0.8444, 0.2188, 0.6211], ["O", 0.6043, 0.7909, 0.6088], ["Ta", 0.4079, 0.5191, 0.6856], ["Ta", 0.9339, 0.1215, 0.3089], ["O", 0.8852, 0.9765, 0.0293]]}, "run_times": ["r²SCAN and HSE06 on the channel's crystal in our DFT code (4 atoms): 11 s on 16 vCPUs (Intel Xeon).", "melt, quench and vibrations of the glass with PET-MAD, 6 runs (104 atoms): 1,465 to 3,469 s each on 4 vCPUs (AMD EPYC, Intel Xeon).", "r²SCAN relaxation of the glass in our DFT code, 6 runs (104 atoms): 164 to 480 s each on 16 vCPUs (AMD EPYC).", "levels of the glass in our DFT code, once with HSE06 and twice with dielectric-dependent PBE0, 6 runs (104 atoms): 425 to 805 s each on 16 vCPUs (AMD EPYC, Intel Xeon).", "melt and quench of the insulator on the channel with PET-MAD, 10 runs (281 atoms): 638 to 2,534 s each on 16 vCPUs (AMD EPYC, Intel Xeon).", "r²SCAN relaxation of the stack in our DFT code, 10 runs (371 atoms): 444 to 1,851 s each on 16 vCPUs (AMD EPYC, Intel Xeon)."]}